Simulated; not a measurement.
{"formula": "HgZnS2", "space_group": "Cm", "property": "point defect", "of": {"defect": "interstitial S"}, "method": {"name": "HSE06 supercell at one k-point, with the atoms held where r²SCAN left them after a search in PBEsol, and corrected for its size", "program": "VASP 6.6.1, with our DFT code for the band gap and the permittivities, and pydefect 0.10.1 for the correction"}, "notes": ["Charges from +4 to −2 were calculated, in a supercell of 48 atoms whose images lie 10.6 Å apart. There, at one mean-value k-point, away from Γ, VASP relaxed 25 defect structures with PBEsol, and then, with r²SCAN, the best at each charge that the defect held. A relaxation stops, often at its first step in the second functional, once it is predicted to gain under 4 meV more in the first or 8 meV in the second, and that gain is counted. One that runs out of steps may have up to 50 meV left. The size correction (after Kumagai and Oba) uses a static permittivity of 12.5 to 16.0 by axis.", "VASP then ran HSE06 on four of the defect's structures and on the perfect cell, with the atoms held. Those are the states that were stable in r²SCAN or might become so, and the hybrid hasn't tested any other charge. The valence-band top is the perfect cell's highest level, moved by r²SCAN's step from its k-point to the true top, and the gap of 1.5 eV is HSE06's by our DFT code. These values leave out spin–orbit coupling, which hardly changes the ground state's gap.", "Only its likeliest places were calculated, so a lower one may have been missed. Only the nearest neighbours are listed, so longer bonds may be left out."], "caution": "The crystal's structure or ground state is in some doubt; see the notes after the results.", "values": {"host_band_gap_eV": 1.52, "stable_charges": [2, 0], "transition_levels": [{"charges": "+2/0", "above_valence_band_eV": 0.72, "below_conduction_band_eV": 0.8}]}, "structure": {"cell": {"a": 13.21, "b": 3.96, "c": 6.98, "beta": 99.4}, "sites": [["Hg", "2a", 0, 0, 0], ["Hg", "2a", 0.2428, 0, 0.7271], ["Zn", "2a", 0.4916, 0, 0.4785], ["Zn", "2a", 0.7483, 0, 0.2392], ["S", "2a", 0.1968, 0, 0.0686], ["S", "2a", 0.4386, 0, 0.7799], ["S", "2a", 0.6703, 0, 0.5165], ["S", "2a", 0.9279, 0, 0.317]], "relaxed_in": "r²SCAN", "starting_structure": "a calculated one from the Alexandria database"}, "ground_state": {"method": "r²SCAN", "program": "our DFT code", "energy_above_hull_meV_per_atom": 29, "magnetic_order": "none"}, "notes_on_the_results": {"notes": ["As the Fermi level rises through the gap, the defect's charge goes from +2 to 0. (+2/0) lies 0.72 eV above the valence-band top and 0.80 eV below the conduction-band bottom. It takes more than one electron at once (negative U), and there the charge +1 lies 0.13 eV higher. No negative state was found to be stable in the gap.", "Counting from the valence-band top, the study from r²SCAN's energies, in the same gap, has (+2/0) at 0.70 eV.", "At a charge of 0, it has 1 S at 2.04 Å, and one S atom has moved 0.9 Å away from it. At a charge of +2, it has 2 S at 2.05 to 2.13 Å, and one Hg atom has moved 1.1 Å away from it.", "The remaining notes are on the crystal's structure and ground state.", "Without spin–orbit coupling, a narrow gap in r²SCAN of a compound of Sb, Te, Hg or Tl can be too wide as well as too narrow."], "on_the_method": {"known_error": "This sort of defect wasn't checked systematically, but donors' levels deeper than 0.1 eV were 0.3 eV from measured ones on average, and anion vacancies' 0.5 eV."}}, "run_times": {"this_property": ["Our DFT code, r²SCAN single point (8 atoms, 60 k-points): 12 s on 4 vCPUs (Intel Xeon).", "Our DFT code, HSE06 single point (8 atoms, 80 k-points): 56 s on 16 vCPUs (Intel Xeon).", "Our DFT code, r²SCAN single point with band energies (8 atoms, 135 k-points, bands at 4 k-points): 21 s on 4 vCPUs (Intel Xeon).", "Our DFT code, r²SCAN DFPT Γ-point phonons, permittivity and Born charges with their ground state (8 atoms, 128 k-points, further k-points of its own for the field's response): 67 s on 16 vCPUs (AMD EPYC).", "pydefect, finite-size charge corrections, 28 runs: 2 to 4 s each on 4 vCPUs, summing to 68 s.", "Its runs, timed or not, include those on the perfect crystal, and the semilocal search for the defect's structures."]}}